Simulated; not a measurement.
{"material": "amorphous Ga₆₈In₃₂ oxide", "nominal_atomic_percent": {"Ga": 27.2, "In": 12.8, "O": 60.0}, "how_its_cells_were_made": "The learned potential PET-MAD-S 1.6 cooled 6 melts of about 100 atoms (starting temperature 3100 to 3400 K) at 68 to 74 K/ps, with its pressure corrected to DFT's, to 45% of their starting temperature, and then to 300 K in a few ps. VASP, in r²SCAN+rVV10 without spin, then relaxed each glass's atoms and volume at 0 K. Springs kept the hot anions from pairing. So fast a quench leaves more disorder than a real glass has, and the composition may really crystallise or unmix.", "cell": "Number 4 of 6. One cell's values scatter about the glass's.", "atoms_in_the_cell": {"Ga": 28, "In": 12, "O": 60}, "structure": {"method": "A learned potential's quench, last relaxed in r²SCAN+rVV10 by our DFT code.", "cubic_cell_side_angstrom": 10.625, "positions_angstrom": {"Ga": [[9.13, 6.43, 1.52], [1.02, 1.62, 10.41], [8.07, 4.8, 9.33], [8.28, 1.84, 7.61], [7.24, 8.18, 3.51], [5.73, 6.01, 4.72], [5.42, 3.4, 3.94], [6.17, 4.45, 1.03], [1.33, 7.57, 1.01], [3.27, 2.61, 1.73], [8.87, 1.59, 0.21], [10.2, 8.99, 6.57], [7.52, 10.28, 5.53], [9.61, 4.14, 6.61], [10.54, 3.91, 3.41], [0.56, 4.41, 0.26], [2.29, 3.53, 8.06], [2.09, 10.36, 2.11], [4.93, 0.42, 4.05], [5.59, 2.29, 9.93], [1.5, 7.71, 4.35], [3.47, 5.94, 9.93], [1.62, 0.32, 7.63], [2.84, 2.37, 5.27], [2.83, 5.32, 2.83], [2.1, 5.32, 5.95], [7.66, 2.25, 2.85], [9.17, 6.5, 5.04]], "In": [[3.77, 9.47, 9.98], [10.47, 1.22, 4.78], [5.07, 0.52, 7.43], [6.78, 10.1, 0.48], [9.77, 9.55, 2.57], [4.23, 8.21, 2.75], [5.31, 4.5, 7.29], [3.77, 8.07, 6.9], [6.17, 7.19, 10.33], [9.6, 9.4, 9.72], [7.07, 7.61, 7.29], [0.35, 6.37, 8.32]], "O": [[3.18, 10.01, 8.01], [6.23, 4.29, 5.38], [6.99, 1.02, 6.61], [10.27, 2.68, 0.49], [7.05, 3.49, 10.25], [2.89, 6.86, 1.87], [3.82, 2.36, 3.51], [0.71, 10.36, 6.17], [5.31, 0.42, 9.81], [5.18, 8.74, 0.82], [9.78, 0.0, 0.73], [8.17, 3.7, 7.8], [8.96, 10.38, 4.4], [7.62, 5.86, 0.62], [4.91, 5.67, 0.44], [3.6, 4.74, 8.57], [6.73, 5.95, 8.59], [0.85, 4.51, 7.19], [9.71, 2.21, 6.48], [9.25, 6.1, 6.99], [2.09, 4.02, 1.77], [0.05, 8.43, 8.28], [1.18, 2.89, 4.47], [2.42, 1.2, 0.93], [7.55, 8.68, 9.68], [6.18, 9.6, 4.41], [0.73, 0.31, 3.1], [5.08, 6.47, 6.41], [5.58, 9.11, 7.21], [0.96, 8.39, 2.73], [8.37, 0.92, 9.2], [1.67, 3.25, 9.76], [9.63, 4.73, 4.81], [9.4, 2.44, 3.26], [4.8, 2.97, 0.81], [1.63, 5.78, 4.22], [5.85, 7.04, 3.15], [3.85, 10.25, 2.76], [0.63, 0.4, 9.14], [4.4, 4.99, 3.65], [2.12, 9.22, 0.57], [6.31, 1.68, 3.95], [9.86, 5.15, 9.68], [8.4, 9.2, 6.82], [10.38, 5.08, 1.9], [7.76, 9.16, 2.04], [6.78, 3.91, 2.67], [5.19, 2.55, 8.16], [3.23, 8.17, 4.72], [10.12, 7.74, 0.59], [4.13, 7.53, 9.18], [2.05, 6.85, 6.97], [1.62, 6.13, 10.27], [7.39, 7.12, 5.22], [2.21, 1.97, 7.11], [8.89, 7.16, 3.21], [7.36, 1.37, 1.24], [3.37, 4.0, 6.08], [4.04, 0.89, 5.59], [10.55, 7.78, 5.26]]}}, "density": {"method": "The volume that VASP's r²SCAN+rVV10 gave after the learned potential's quench.", "known_error": "It was 4% from the measured density (root mean square) in 45 oxide glasses and dense films.", "g_per_cm3": 5.94}, "thermal_conductivity": {"method": "Calculated by the harmonic theory of Allen and Feldman, in r²SCAN+rVV10 without spin, by our plane-wave PAW DFT code. That relaxed the cell's atoms again at its volume, to 0.003 eV/Å, and found its force constants by perturbation theory, at 500 eV and Γ. They were interpolated to 4×4×4 wavevectors, with the long-ranged forces of the Born charges. A mode's diffusivity sums its couplings to the others by the heat flux, and we gave that sum's delta function a Gaussian's standard deviation of 1.1 meV, which is four spacings of the lower half of the modes. The modes have Bose–Einstein statistics, and the structure is frozen at every temperature. Anharmonicity, the long free paths of sound waves, any electrons' heat and a film's interfaces are left out.", "known_error": "It usually reads low, and it failed its check on films. For about 55 bulk oxide glasses at room temperature, it gave a median 0.8 of the measured value, and 0.65 to 1.1 for eight in ten. About a quarter of those were measured as diffusivities, which we multiplied by our own heat capacities. For 19 oxide and nitride films the median was 0.8 too, but that range was 0.5 to 1.6, and it predicted the changes between one laboratory's films no better than assuming none. In–Zn and In–Ga–Zn oxides read 0.45 to 0.75, and no oxide of Hf or Zr could be checked. Other temperatures are nearly unchecked, and the cold values can be much lower still, as Si₃N₄'s was at 100 K.", "at_300_k_w_per_m_k": 0.858, "along_x_y_and_z_at_300_k_w_per_m_k": [0.806, 0.905, 0.864], "by_temperature_w_per_m_k": {"100 K": 0.476, "150 K": 0.632, "200 K": 0.736, "250 K": 0.808, "300 K": 0.858, "400 K": 0.92, "500 K": 0.954, "600 K": 0.974}}, "dielectric_response": {"method": "Perturbation theory in r²SCAN+rVV10 by our DFT code, on a shifted 2×2×2 mesh, with the ions' part from the harmonic modes at Γ. One soft mode can dominate that part in a cell.", "known_error": "These weren't themselves checked against measurements. In 356 oxide cells both constants were a median 2% above those of a method in VASP, whose static constant erred by about 25% against measured oxides. That one was 1.6 to 1.8 times too high for five of nine films with much La or Zr, and only 0.4 to 0.6 of the four highest measured constants, those of Nb₂O₅, SrTa₂O₆, LaLuO₃ and a bismuth borate.", "electronic_dielectric_constant": 3.91, "static_dielectric_constant": 14.4, "mean_born_charges_e": {"Ga": 2.97, "In": 3.3, "O": -2.05}}, "run_times": ["r²SCAN+rVV10 relaxation, perturbation theory with a field and Allen–Feldman sums in our DFT code (100 atoms): 727 s on 16 vCPUs (AMD EPYC)."]}